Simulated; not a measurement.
{"material": "amorphous Si₇₁Sr₂₉ oxynitride with 52% N", "family": "silicate glasses and oxynitrides", "design": {"base": "Si", "second": "Sr", "second_percent": 29, "third": null, "third_percent": 0, "fourth": null, "fourth_percent": 0, "nitrogen": 52}, "nominal_atomic_percent": {"N": 29.94, "O": 27.64, "Si": 30.12, "Sr": 12.3}, "method": "One cell of this glass, which learned potentials quenched from the melt and DFT then relaxed. One cell's values scatter about the glass's. Springs kept the hot anions from pairing. So fast a quench leaves more disorder than a real glass has, and the composition may really crystallise or unmix. VASP then calculated the cells in r²SCAN+rVV10 at one k-point, without spin. A cell counts as relaxed if no force is over 0.15 eV/Å. A learned potential proposes how the ions follow a strain or a field, and directions in which it slides are pinned. That can leave one cell's modulus a fifth too high. The moduli are Voigt's averages, an upper bound. Neighbours are counted within 1.32 times the cation's usual distance to its three nearest anions, and their means are over the cations. The mean bond length averages each kind of bond's median. The formation energy is from the elements' crystals and molecules, whose runs had their own cutoff and k-meshes, with no correction. The electrons' responses are plain r²SCAN's. The spectrum is of independent electrons on a finer mesh, with the empty bands raised by HSE06's shift. Tauc's line is fitted where α is 30,000 to 200,000 per cm, and no gap is given where it ends well below the cells' lowest transitions. The index is at 633 nm, from ε∞ in a finite field, with that spectrum's dispersion.", "check_against_measurements": {"summary": "Against measurements on dense films and bulk glasses of oxides and oxynitrides, this method's mean error, and its root-mean-square error in a change, were: density 1% low and 5% (45 cases); Young's modulus 18% low and 21% (29 cases); index 1% high and 3% (34 cases); dielectric constant κ 3% low and 37% (76 cases); Tauc gap 13% low and 23% (31 cases, and 1 with no value). Over amorphous materials of all sorts, they were 1% high and 2% for 50 bond lengths, and 1% high and 13% for 53 coordination numbers. No formation energy or thermal conductivity was compared.", "properties": {"density": {"bar": "met", "least_change_taken_as_resolved": "12%"}, "Young's modulus": {"bar": "missed, with an error in a change of 21% (23% among films), against a bar of 11% and 64% for predicting no change", "least_change_taken_as_resolved": "26%"}, "refractive index": {"bar": "missed, with an error in a change of 4.1% among films, against a bar of 3.5% and 19% for predicting no change", "least_change_taken_as_resolved": "7%"}, "dielectric constant κ": {"bar": "missed, with an error in a change of 37% (45% among films), against a bar of 15% and 90% for predicting no change", "least_change_taken_as_resolved": "45%"}, "Tauc gap": {"bar": "missed, with an error in a change of 23%, against a bar of 9% and 39% for predicting no change", "least_change_taken_as_resolved": "26%"}, "mean bond length": {"bar": "missed, with an error in a change of 2.7% among films, against a bar of 2% and 22% for predicting no change", "least_change_taken_as_resolved": "4%"}, "mean coordination number": {"bar": "missed, with an error in a change of 13% (15% among films), against a bar of 10% and 69% for predicting no change", "least_change_taken_as_resolved": "17%"}}}, "atoms_in_the_cell": {"N": 30, "O": 28, "Si": 30, "Sr": 13}, "density_g_per_cm3": 3.396, "youngs_modulus_gpa": 99.155, "mean_coordination": 4.86, "mean_bond_length_angstrom": 2.106, "formation_energy_ev_per_atom": -2.111, "bulk_modulus_gpa": 73.586, "shear_modulus_gpa": 38.871, "failures": [], "structure_from_the_learned_potential": {"cubic_cell_side_angstrom": 11.18, "positions_angstrom": {"N": [[0.483, 6.721, 2.567], [4.045, 6.165, 5.582], [8.848, 1.929, 2.934], [4.512, 1.249, 5.03], [6.644, 9.144, 8.247], [0.996, 10.505, 8.397], [0.345, 10.164, 11.11], [10.302, 10.82, 2.869], [1.397, 7.255, 7.039], [7.601, 7.432, 2.6], [5.732, 9.932, 11.084], [5.992, 2.105, 2.644], [2.397, 4.741, 0.397], [2.158, 7.484, 4.363], [2.581, 5.503, 8.817], [2.938, 5.143, 3.114], [0.876, 3.494, 2.532], [10.28, 3.143, 4.958], [9.246, 0.574, 5.463], [4.681, 3.701, 4.687], [6.525, 0.499, 6.652], [7.692, 0.769, 0.751], [8.372, 4.745, 3.443], [5.658, 5.959, 3.26], [7.322, 2.595, 5.058], [3.894, 2.478, 7.155], [4.863, 8.58, 2.247], [4.577, 11.132, 8.106], [10.987, 6.022, 9.089], [7.068, 0.631, 9.338]], "O": [[0.075, 1.584, 7.089], [5.156, 1.41, 0.136], [0.701, 5.149, 4.794], [6.281, 6.86, 6.984], [9.421, 7.118, 11.077], [4.353, 6.57, 10.572], [4.562, 3.992, 9.906], [8.821, 2.755, 10.082], [5.808, 8.265, 4.713], [1.584, 8.085, 9.67], [1.373, 8.923, 2.05], [7.542, 11.025, 3.361], [7.195, 5.27, 0.997], [3.107, 9.823, 0.432], [10.598, 8.44, 4.228], [8.22, 6.964, 8.826], [0.907, 1.99, 9.458], [9.852, 0.569, 9.096], [8.66, 8.029, 6.482], [3.911, 8.393, 6.496], [1.425, 9.928, 4.251], [8.464, 2.149, 7.52], [1.555, 0.292, 2.051], [1.973, 3.076, 5.2], [0.633, 1.079, 4.586], [3.444, 2.613, 1.821], [4.393, 0.022, 2.142], [10.29, 8.664, 9.07]], "Si": [[0.887, 8.329, 3.554], [3.524, 2.679, 5.5], [2.414, 3.943, 1.887], [5.744, 2.406, 4.338], [8.536, 1.557, 9.063], [9.769, 7.126, 9.495], [4.362, 5.259, 4.09], [0.668, 3.579, 4.203], [1.581, 10.16, 1.02], [7.421, 1.173, 2.315], [8.689, 3.239, 4.031], [4.654, 9.841, 1.173], [7.84, 1.411, 6.19], [0.66, 11.122, 3.42], [4.828, 1.028, 6.811], [3.45, 5.177, 10.27], [7.299, 5.694, 2.551], [7.542, 7.908, 7.608], [0.513, 9.417, 9.603], [6.009, 7.691, 3.127], [5.167, 7.431, 5.943], [1.525, 6.008, 3.645], [4.652, 1.576, 1.707], [10.634, 1.584, 5.601], [9.078, 0.333, 3.735], [1.354, 6.697, 8.66], [6.299, 10.767, 8.127], [2.655, 7.273, 5.979], [6.495, 0.234, 10.911], [0.244, 0.801, 8.584]], "Sr": [[3.351, 1.773, 9.547], [2.963, 7.137, 1.295], [3.959, 10.019, 4.324], [6.71, 3.392, 11.02], [10.876, 5.222, 0.705], [9.693, 8.623, 1.777], [0.648, 3.957, 7.828], [9.52, 6.446, 4.828], [3.93, 8.926, 9.056], [10.768, 9.276, 6.534], [10.319, 1.251, 0.609], [6.786, 7.431, 11.013], [4.86, 4.724, 7.604]]}}, "structure_relaxed_by_dft": {"cubic_cell_side_angstrom": 11.17, "positions_angstrom": {"N": [[0.478, 6.736, 2.564], [4.031, 6.156, 5.576], [8.844, 1.932, 2.924], [4.509, 1.245, 5.025], [6.632, 9.13, 8.23], [1.011, 10.487, 8.397], [0.348, 10.165, 11.107], [10.309, 10.823, 2.861], [1.383, 7.273, 7.041], [7.582, 7.433, 2.578], [5.74, 9.914, 11.082], [5.989, 2.106, 2.637], [2.387, 4.733, 0.379], [2.149, 7.483, 4.363], [2.584, 5.502, 8.793], [2.937, 5.146, 3.094], [0.872, 3.486, 2.514], [10.272, 3.139, 4.95], [9.237, 0.574, 5.462], [4.67, 3.694, 4.674], [6.512, 0.501, 6.639], [7.693, 0.773, 0.744], [8.389, 4.757, 3.437], [5.665, 5.958, 3.282], [7.32, 2.6, 5.047], [3.857, 2.466, 7.152], [4.831, 8.564, 2.255], [4.577, 11.123, 8.11], [10.978, 6.013, 9.086], [7.071, 0.624, 9.326]], "O": [[0.087, 1.583, 7.092], [5.157, 1.4, 0.128], [0.706, 5.144, 4.775], [6.282, 6.84, 6.977], [9.414, 7.113, 11.076], [4.354, 6.558, 10.557], [4.555, 3.98, 9.886], [8.824, 2.751, 10.076], [5.796, 8.264, 4.714], [1.58, 8.066, 9.69], [1.391, 8.932, 2.06], [7.547, 11.01, 3.35], [7.176, 5.255, 1.003], [3.112, 9.819, 0.423], [10.572, 8.447, 4.223], [8.214, 6.954, 8.823], [0.898, 1.983, 9.474], [9.845, 0.558, 9.081], [8.666, 8.016, 6.483], [3.903, 8.385, 6.498], [1.424, 9.922, 4.26], [8.452, 2.15, 7.513], [1.571, 0.304, 2.055], [1.971, 3.072, 5.181], [0.637, 1.081, 4.593], [3.443, 2.611, 1.812], [4.394, 0.022, 2.144], [10.282, 8.656, 9.069]], "Si": [[0.878, 8.324, 3.55], [3.517, 2.666, 5.489], [2.408, 3.938, 1.871], [5.743, 2.403, 4.332], [8.528, 1.55, 9.054], [9.761, 7.117, 9.49], [4.353, 5.252, 4.079], [0.664, 3.567, 4.188], [1.588, 10.16, 1.022], [7.419, 1.173, 2.307], [8.688, 3.245, 4.024], [4.655, 9.828, 1.179], [7.83, 1.415, 6.181], [0.674, 11.12, 3.421], [4.812, 1.026, 6.81], [3.446, 5.17, 10.249], [7.293, 5.694, 2.556], [7.534, 7.891, 7.601], [0.517, 9.408, 9.605], [5.996, 7.687, 3.124], [5.16, 7.416, 5.942], [1.531, 6.011, 3.631], [4.654, 1.576, 1.7], [10.624, 1.586, 5.608], [9.083, 0.337, 3.729], [1.351, 6.693, 8.653], [6.296, 10.756, 8.113], [2.644, 7.265, 5.979], [6.499, 0.227, 10.898], [0.249, 0.791, 8.58]], "Sr": [[3.339, 1.76, 9.553], [2.929, 7.146, 1.258], [3.939, 9.996, 4.335], [6.7, 3.392, 10.998], [10.839, 5.21, 0.713], [9.663, 8.631, 1.779], [0.663, 3.944, 7.861], [9.543, 6.436, 4.847], [3.907, 8.93, 9.051], [10.752, 9.283, 6.529], [10.322, 1.269, 0.613], [6.769, 7.41, 11.005], [4.853, 4.704, 7.593]]}}, "run_times": ["melt and quench on the learned potential PET-MAD-S 1.6 (with VASP's single points, to correct its pressure), 6 runs (99 to 102 atoms): 3,536 to 5,148 s each on 4 vCPUs (Intel Xeon).", "r²SCAN+rVV10 relaxation in VASP, 6 runs (99 to 102 atoms): 516 to 2,267 s each on 16 vCPUs (AMD EPYC, Intel Xeon).", "r²SCAN response to a field in VASP, 4 runs (99 to 102 atoms): 779 to 1,778 s each on 16 vCPUs (AMD EPYC, Intel Xeon).", "r²SCAN+rVV10 force constants in VASP, 4 runs (99 to 102 atoms): 531 to 849 s each on 16 vCPUs (AMD EPYC).", "r²SCAN+rVV10 elastic constants in VASP, 6 runs (99 to 102 atoms): 815 to 1,519 s each on 16 vCPUs (AMD EPYC).", "HSE06 levels in VASP, 4 runs (99 to 102 atoms): 170 to 294 s each on 16 vCPUs (AMD EPYC).", "r²SCAN optical spectrum in VASP, 4 runs (99 to 102 atoms): 474 to 1,140 s each on 16 vCPUs (AMD EPYC, Intel Xeon)."]}